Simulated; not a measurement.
{"formula": "Ni6B2P", "space_group": "Immm", "property": "relaxed structure and formation energy", "method": {"name": "r²SCAN", "program": "dft", "known_error": "On alloys and other crystals with few anions or none in our tests, it missed measured formation enthalpies by 0.05 eV per atom and volumes by 1.5% on average. Its competing phases and elements may have used any of our builds. Put on one zero, their energies agreed within 0.13 meV per atom in nine of ten, but about one magnetic run in fifty ended in another state."}, "notes": ["A learned potential took the relaxation's first steps, and DFT finished it. No distortion of lower symmetry was looked for, except any that an order of spins or orbitals brings, so the crystal may be unstable against one.", "The hull is built from a list of measured and predicted phases of these elements, in the same method. Most of those were relaxed by a learned potential and then loosely by DFT, which in a few left the potential's cell as it was.", "In our tests the cohesive energies of 22 transition metals missed by 0.4 eV per atom on average, and a compound carries its elements' errors in proportion.", "The states at the Fermi level are averaged over about 0.1 eV.", "A label such as Ni1 counts that element's sites, in the structure's order.", "Our list of phases has no other structure of this formula, so none was compared."], "structure": {"cell": {"a": 6.611, "b": 6.73, "c": 7.518}, "sites": [["Ni", "8l", 0, 0.3106, 0.2405], ["Ni", "8m", 0.1873, 0, 0.1696], ["Ni", "8n", 0.2903, 0.3144, 0], ["B", "4g", 0, 0.1552, 0], ["B", "4i", 0, 0, 0.3786], ["P", "2b", 0, 0.5, 0.5], ["P", "2d", 0.5, 0, 0.5]], "relaxed_in": "r²SCAN", "before_relaxation": {"source": "a calculated one from the Alexandria database", "space_group": "Immm", "cell": {"a": 6.699, "b": 6.801, "c": 7.569}, "sites": [["Ni", "8l", 0, 0.3108, 0.2412], ["Ni", "8m", 0.1867, 0, 0.1703], ["Ni", "8n", 0.2893, 0.3149, 0], ["B", "4g", 0, 0.1544, 0], ["B", "4i", 0, 0, 0.3798], ["P", "2b", 0, 0.5, 0.5], ["P", "2d", 0.5, 0, 0.5]]}}, "values": {"formation_energy_eV_per_atom": -0.308, "energy_above_hull_meV_per_atom": 72, "cohesive_energy_eV_per_atom": 5.16, "band_gap_eV": 0.0, "states_at_fermi_level_per_eV_per_atom": 0.47, "unenhanced_sommerfeld_coefficient_mJ_per_K2_per_mol_of_atoms": 1.12, "density_g_per_cm3": 8.04, "volume_Å3_per_atom": 9.29, "magnetic_order": "none", "dimensions_of_bonding": 3, "is_polar": false, "nearest_neighbours_Å": {"B–B": 1.83, "Ni–B": 2.0, "Ni–P": 2.21}, "neighbours": {"Ni1": "2 B at 2.09 and 2.33 Å, 2 P at 2.21 and 2.33 Å and 9 Ni at 2.49 to 2.64 Å", "Ni2": "3 B (1 at 2.00 and 2 at 2.06 Å), 1 P at 2.43 Å and 8 Ni at 2.48 to 2.56 Å", "Ni3": "3 B (2 at 2.08 and 1 at 2.20 Å), 2 P at 2.29 and 2.53 Å and 10 Ni at 2.50 to 2.78 Å", "B1": "8 Ni (4 at 2.06, 2 at 2.09 and 2 at 2.20 Å), 1 B at 2.09 Å and 1 P at 2.32 Å", "B2": "1 B at 1.83 Å and 8 Ni (2 at 2.00, 4 at 2.08 and 2 at 2.33 Å)", "P1": "12 Ni (4 at 2.33, 4 at 2.43 and 4 at 2.53 Å) [PNi₁₂ icosahedron]", "P2": "8 Ni (4 at 2.21 and 4 at 2.29 Å) and 2 B at 2.32 Å"}, "lowest_mixture_of_other_formulas": [{"formula": "Ni2B", "space_group": "I4/mcm", "share_of_atoms": 0.5, "formation_energy_eV_per_atom": -0.288, "structure_is_from": "the Materials Project"}, {"formula": "Ni6BP2", "space_group": "P-62m", "share_of_atoms": 0.5, "formation_energy_eV_per_atom": -0.472, "structure_is_by_analogy": true}], "energy_above_that_mixture_meV_per_atom": 72}, "notes_on_the_results": {"notes": ["The formation energy is relative to ferromagnetic fcc Ni, α-rhombohedral B and black P (measured enthalpies usually start from red P or else from white P, which lies higher).", "The relaxed crystal is itself among the listed phases, one from Alexandria.", "No lower state came from starting with parallel spins."]}, "run_times": {"relaxation_and_ground_state": ["The learned potential PET-OMat, first guess at the structure, which DFT may not use (18 atoms): 12 s on 4 vCPUs (AMD EPYC).", "r²SCAN single point, 2 runs (18 atoms): 13 s (192 k-points, light settings) and 25 s (4×4×4 k-mesh, spin-polarised) on 4 vCPUs (Intel Xeon).", "r²SCAN single point, 3 runs (18 atoms): from 9 s (192 k-points, spin-polarised, light settings) to 16 s (8×8×8 k-mesh) on 16 vCPUs (AMD EPYC), summing to 38 s.", "r²SCAN relaxation, 2 runs (18 atoms): 13 s (6×6×6 k-mesh, 6 steps) and 29 s (8×8×8 k-mesh, 5 steps) on 16 vCPUs (AMD EPYC).", "r²SCAN single point with band energies (18 atoms, 288 k-points, bands at 244 k-points): 28 s on 16 vCPUs (Intel Xeon).", "Together these used 32 vCPU-minutes."]}}